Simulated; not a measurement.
{"material": "amorphous Sc₀.₆Zr₀.₄O₁.₇ on SiGe", "family": "amorphous insulators on silicon, germanium and other cubic channels", "design": {"channel": "SiGe", "host": "Sc", "guest": "Zr", "share": 0.4, "nitrogen": 0}, "what": "one periodic stack of amorphous Sc₀.₆Zr₀.₄O₁.₇ and SiGe(001), with two interfaces", "formula": "Sc26Zr17Ge44O89Si44", "method": "A stack is periodic, with two abrupt interfaces on SiGe(001), and has no native oxide, interlayer, hydrogen or fixed charge. The insulator has just enough extra anions to take the electrons of the faces' cut bonds. The channel is an unstrained, ordered cell of eight atoms, and not a random alloy. The insulator was melted and quenched between the faces by the learned potential PET-MAD, with every mass set to 25 u, under restraints that keep the channel whole, its back bonds free of anions, the anions apart and the film unpolarised. Then r²SCAN relaxed it for up to about eight steps at one k-point, with the channel's inner planes held, and lined up the two sides by the potentials at their atoms. The insulator's edges are medians over 6 cells of the glass alone, which PET-MAD quenched and r²SCAN relaxed. They are from PBE0 with 1/ε∞ of exact exchange, in one snapshot of PET-MAD's zero-point and 300 K vibrations. The channel's edges are HSE06's at r²SCAN's lattice, with the valence edge raised as spin–orbit coupling raises r²SCAN's. The code is our DFT code, but for the channel's lattice and spin–orbit shift and the glass's ε∞, which are VASP's.", "check_against_measurements": {"summary": "This method failed its check, against internal photoemission from one group on 12 channels and photoemission from seven groups on silicon. Between channels, a change in the insulator's conduction edge over the channel's valence edge was 0.68 eV off (root mean square), where 0.5 was allowed and predicting no change gives 0.70. A change of insulator was 0.69 eV off for electrons, against 0.64, and 0.87 for holes, against 0.92. Without silica, both were about twice as far off as predicting no change. Against internal photoemission, the conduction edges of insulators other than silica lay 0.5 eV too low on silicon, on average, and 0.5 eV too high on germanium. Barriers for holes were 0.7 eV too high on average, and Al₂O₃'s and HfO₂'s on silicon 0.9 to 2.3 eV too high. Nine of the alloy channels weren't compared, SiGe among them. The channel's gap, which the barrier for electrons subtracts, is unchecked, as are the density, the permittivity and the bonds.", "properties": {}}, "caveats": ["The potential feels no long-range field, and it sets where the ions near the interface end up, and so the interface's dipole. Melting eight pairs again in r²SCAN moved their mean barriers by up to 0.7 eV, and the standard errors leave that out.", "A stack has a gap if r²SCAN gives it over 0.3 eV at its one k-point. The others are averaged in, and the mean is unsound if they are the majority.", "By our own rule, a cell is partly crystallised if its cations' strongest Bragg peak is over half a perfect crystal's. Glassy ones have 0.15 to 0.4 of it, and some lie between.", "The hybrid's gaps of these glasses can miss those of real films by about 2 eV either way. Silica's is 9.9 eV against a measured 8.9 (Afanas'ev and Stesmans, 2000)."], "this_stack": {"electron_barrier_ev": 2.092, "hole_barrier_ev": 2.664, "r2scan_gap_at_one_k_point_ev": 0.509}, "mean_of_all_stacks": {"electron_barrier_ev": 1.908, "hole_barrier_ev": 2.847, "percent_with_a_gap": 100.0}, "partly_crystallised": false, "strongest_bragg_peak_of_the_cations": 0.415, "mean_atom_of_the_channel_faces": {"bonds_to_insulator_anions": 2.0, "bonds_to_insulator_cations": 0.0, "bonds_along_the_face": 0.0, "share_with_under_four_bonds": 0.062}, "largest_force_left_ev_angstrom": 0.082, "quench_ps": 13.8, "structure_from_learned_potential": {"lattice_angstrom": [[11.106, 0.0, 0.0], [0.0, 11.106, 0.0], [0.0, 0.0, 30.397]], "sites_fractional": [["Si", 0.0318, 0.015, 0.4561], ["Ge", 0.2422, 0.239, 0.4676], ["Si", 0.0217, 0.5343, 0.4641], ["Ge", 0.2343, 0.7462, 0.4544], ["Si", 0.5169, 0.0212, 0.4491], ["Ge", 0.7298, 0.2246, 0.4603], ["Si", 0.5163, 0.5174, 0.4632], ["Ge", 0.7398, 0.7222, 0.4623], ["Si", 0.1218, 0.3786, 0.4183], ["Ge", 0.3747, 0.1385, 0.4099], ["Si", 0.1246, 0.8815, 0.4062], ["Ge", 0.3844, 0.6229, 0.4135], ["Si", 0.6186, 0.376, 0.4151], ["Ge", 0.8833, 0.1235, 0.4141], ["Si", 0.629, 0.8717, 0.4127], ["Ge", 0.8825, 0.6213, 0.4123], ["Si", 0.0037, 0.2549, 0.3685], ["Ge", 0.2534, 0.0058, 0.3642], ["Si", 0.001, 0.7495, 0.3653], ["Ge", 0.2459, 0.4996, 0.3688], ["Si", 0.5051, 0.2549, 0.3655], ["Ge", 0.7522, 0.0, 0.3671], ["Si", 0.5046, 0.7504, 0.3667], ["Ge", 0.7471, 0.4983, 0.3677], ["Si", 0.1223, 0.125, 0.3197], ["Ge", 0.3778, 0.375, 0.3197], ["Si", 0.1223, 0.625, 0.3197], ["Ge", 0.3778, 0.875, 0.3197], ["Si", 0.6223, 0.125, 0.3197], ["Ge", 0.8778, 0.375, 0.3197], ["Si", 0.6223, 0.625, 0.3197], ["Ge", 0.8778, 0.875, 0.3197], ["Si", 0.0027, 0.0, 0.274], ["Ge", 0.2472, 0.25, 0.274], ["Si", 0.0027, 0.5, 0.274], ["Ge", 0.2472, 0.75, 0.274], ["Si", 0.5027, 0.0, 0.274], ["Ge", 0.7472, 0.25, 0.274], ["Si", 0.5027, 0.5, 0.274], ["Ge", 0.7472, 0.75, 0.274], ["Si", 0.1223, 0.375, 0.2284], ["Ge", 0.3778, 0.125, 0.2284], ["Si", 0.1223, 0.875, 0.2284], ["Ge", 0.3778, 0.625, 0.2284], ["Si", 0.6223, 0.375, 0.2284], ["Ge", 0.8778, 0.125, 0.2284], ["Si", 0.6223, 0.875, 0.2284], ["Ge", 0.8778, 0.625, 0.2284], ["Si", 0.0027, 0.25, 0.1827], ["Ge", 0.2472, 0.0, 0.1827], ["Si", 0.0027, 0.75, 0.1827], ["Ge", 0.2472, 0.5, 0.1827], ["Si", 0.5027, 0.25, 0.1827], ["Ge", 0.7472, 0.0, 0.1827], ["Si", 0.5027, 0.75, 0.1827], ["Ge", 0.7472, 0.5, 0.1827], ["Si", 0.1223, 0.125, 0.137], ["Ge", 0.3778, 0.375, 0.137], ["Si", 0.1223, 0.625, 0.137], ["Ge", 0.3778, 0.875, 0.137], ["Si", 0.6223, 0.125, 0.137], ["Ge", 0.8778, 0.375, 0.137], ["Si", 0.6223, 0.625, 0.137], ["Ge", 0.8778, 0.875, 0.137], ["Si", 0.9997, 0.0014, 0.0869], ["Ge", 0.2476, 0.2456, 0.0901], ["Si", 0.005, 0.4982, 0.089], ["Ge", 0.2414, 0.7549, 0.0904], ["Si", 0.5079, 0.9971, 0.0909], ["Ge", 0.7544, 0.2441, 0.0922], ["Si", 0.5053, 0.5043, 0.0925], ["Ge", 0.7533, 0.7437, 0.0888], ["Si", 0.121, 0.3661, 0.0428], ["Ge", 0.3836, 0.1217, 0.0455], ["Si", 0.1145, 0.872, 0.0391], ["Ge", 0.3818, 0.6339, 0.0494], ["Si", 0.6404, 0.3834, 0.0517], ["Ge", 0.8751, 0.129, 0.0397], ["Si", 0.6272, 0.8704, 0.0448], ["Ge", 0.8865, 0.6233, 0.0398], ["Si", 0.9887, 0.2628, 0.9911], ["Ge", 0.2697, 0.9797, 0.9963], ["Si", 0.0272, 0.7207, 0.9896], ["Ge", 0.2591, 0.5008, 0.0066], ["Si", 0.4965, 0.2834, 0.0129], ["Ge", 0.7347, 0.0025, 0.9932], ["Si", 0.4831, 0.7687, 0.0015], ["Ge", 0.7763, 0.4719, 0.996], ["Sc", 0.639, 0.336, 0.851], ["O", 0.4548, 0.5393, 0.6111], ["Sc", 0.7328, 0.4689, 0.7609], ["O", 0.2999, 0.1062, 0.8474], ["Sc", 0.5103, 0.9686, 0.6831], ["O", 0.0995, 0.4858, 0.762], ["O", 0.7921, 0.3772, 0.8163], ["O", 0.313, 0.8235, 0.6018], ["O", 0.3983, 0.3884, 0.0022], ["O", 0.3755, 0.3634, 0.7014], ["O", 0.2254, 0.0041, 0.7481], ["Sc", 0.6147, 0.6207, 0.9106], ["O", 0.0723, 0.9494, 0.5855], ["Sc", 0.3905, 0.4198, 0.5663], ["O", 0.0506, 0.5726, 0.8698], ["O", 0.3656, 0.0846, 0.6625], ["O", 0.5322, 0.2724, 0.5593], ["O", 0.2852, 0.5486, 0.8619], ["Zr", 0.1183, 0.5375, 0.6155], ["O", 0.7171, 0.5077, 0.9454], ["O", 0.1388, 0.6243, 0.9855], ["Zr", 0.7039, 0.3026, 0.5732], ["O", 0.6259, 0.8632, 0.7387], ["O", 0.3468, 0.0457, 0.5722], ["Zr", 0.1798, 0.6245, 0.9131], ["O", 0.0281, 0.1052, 0.7883], ["Sc", 0.7187, 0.9088, 0.8962], ["O", 0.5259, 0.693, 0.8576], ["O", 0.3308, 0.4563, 0.7791], ["O", 0.7484, 0.7321, 0.8921], ["O", 0.2838, 0.5004, 0.9473], ["O", 0.6391, 0.9471, 0.8396], ["O", 0.249, 0.7815, 0.9065], ["O", 0.8944, 0.0736, 0.6881], ["O", 0.0408, 0.196, 0.9468], ["O", 0.9816, 0.8938, 0.7456], ["O", 0.3904, 0.8355, 0.7025], ["O", 0.4372, 0.6983, 0.7752], ["O", 0.6187, 0.1092, 0.4699], ["Sc", 0.3872, 0.6961, 0.6403], ["O", 0.1399, 0.4225, 0.6751], ["O", 0.2213, 0.6325, 0.6567], ["O", 0.855, 0.2783, 0.7349], ["O", 0.0313, 0.6963, 0.5814], ["Zr", 0.995, 0.9316, 0.8128], ["O", 0.4239, 0.5871, 0.697], ["O", 0.5314, 0.4627, 0.8853], ["O", 0.2712, 0.0326, 0.9401], ["O", 0.6565, 0.0764, 0.706], ["Zr", 0.5634, 0.6953, 0.7201], ["O", 0.8268, 0.2179, 0.6192], ["O", 0.5319, 0.1952, 0.8788], ["O", 0.6227, 0.6135, 0.4732], ["Sc", 0.8262, 0.5903, 0.6648], ["O", 0.5363, 0.6992, 0.9601], ["O", 0.8557, 0.1593, 0.8667], ["O", 0.9883, 0.9257, 0.4944], ["O", 0.1144, 0.6467, 0.4739], ["Sc", 0.4254, 0.3912, 0.9323], ["O", 0.0988, 0.0261, 0.877], ["O", 0.6142, 0.2915, 0.6393], ["Zr", 0.8349, 0.1917, 0.8027], ["O", 0.3489, 0.2981, 0.6161], ["Zr", 0.6708, 0.8542, 0.6049], ["Sc", 0.0133, 0.3737, 0.7232], ["Sc", 0.52, 0.4414, 0.6628], ["Sc", 0.1591, 0.4683, 0.8252], ["O", 0.9127, 0.7357, 0.6872], ["O", 0.4506, 0.9718, 0.8879], ["O", 0.4382, 0.9517, 0.4848], ["Sc", 0.2104, 0.163, 0.7904], ["O", 0.5699, 0.7873, 0.6547], ["O", 0.9451, 0.7405, 0.8085], ["Zr", 0.2975, 0.836, 0.7607], ["Zr", 0.8572, 0.5942, 0.5593], ["O", 0.1293, 0.1152, 0.4703], ["O", 0.8397, 0.961, 0.9508], ["O", 0.1432, 0.2289, 0.7287], ["O", 0.1025, 0.908, 0.6685], ["O", 0.8889, 0.5227, 0.7252], ["O", 0.6428, 0.1934, 0.8051], ["O", 0.6572, 0.5597, 0.6849], ["Sc", 0.2274, 0.9814, 0.6247], ["Sc", 0.2543, 0.2478, 0.669], ["O", 0.8172, 0.0154, 0.7863], ["O", 0.7276, 0.4754, 0.569], ["Zr", 0.4669, 0.3295, 0.7584], ["Sc", 0.1859, 0.1912, 0.8931], ["Sc", 0.5734, 0.7978, 0.8093], ["O", 0.5595, 0.8281, 0.5561], ["O", 0.4438, 0.4694, 0.5043], ["Sc", 0.9721, 0.8176, 0.6313], ["O", 0.8958, 0.9046, 0.8701], ["O", 0.1837, 0.6941, 0.7435], ["Sc", 0.9198, 0.7133, 0.8745], ["O", 0.404, 0.1736, 0.777], ["O", 0.1529, 0.2952, 0.8389], ["Zr", 0.3949, 0.8918, 0.5449], ["O", 0.3892, 0.8736, 0.9873], ["O", 0.3301, 0.2501, 0.9228], ["O", 0.0028, 0.7348, 0.9369], ["O", 0.5608, 0.4319, 0.8018], ["Sc", 0.0805, 0.831, 0.5377], ["O", 0.1724, 0.8639, 0.8175], ["O", 0.217, 0.4756, 0.5703], ["O", 0.6223, 0.3464, 0.722], ["Zr", 0.2713, 0.9281, 0.8704], ["Sc", 0.9455, 0.0601, 0.9089], ["Zr", 0.7382, 0.2185, 0.6841], ["O", 0.8887, 0.3633, 0.9785], ["Sc", 0.7897, 0.9508, 0.7294], ["Zr", 0.4588, 0.105, 0.9313], ["O", 0.8057, 0.7255, 0.5156], ["Sc", 0.4401, 0.5596, 0.8275], ["O", 0.5808, 0.012, 0.6226], ["O", 0.7728, 0.2552, 0.5146], ["O", 0.4134, 0.9129, 0.8074], ["Zr", 0.0724, 0.0423, 0.7139], ["Zr", 0.253, 0.5303, 0.7185], ["O", 0.5451, 0.2579, 0.9631], ["Sc", 0.4618, 0.1578, 0.6056], ["O", 0.9544, 0.5065, 0.5098], ["O", 0.1158, 0.1333, 0.6478], ["O", 0.8403, 0.9376, 0.6146], ["O", 0.9352, 0.506, 0.6198], ["Sc", 0.9466, 0.0842, 0.6219], ["O", 0.6206, 0.0173, 0.9505], ["O", 0.249, 0.811, 0.5097], ["O", 0.7926, 0.7059, 0.6102], ["Sc", 0.9944, 0.6932, 0.747], ["O", 0.6708, 0.6405, 0.7708], ["Zr", 0.5022, 0.075, 0.8283]]}, "structure_after_r2scan": {"lattice_angstrom": [[11.106, 0.0, 0.0], [0.0, 11.106, 0.0], [0.0, 0.0, 30.397]], "sites_fractional": [["Si", 0.0249, 0.0102, 0.4554], ["Ge", 0.2317, 0.2314, 0.4752], ["Si", 0.0143, 0.5293, 0.4639], ["Ge", 0.225, 0.7424, 0.4552], ["Si", 0.5102, 0.0184, 0.4512], ["Ge", 0.7236, 0.2227, 0.4609], ["Si", 0.5114, 0.516, 0.4633], ["Ge", 0.7341, 0.7209, 0.4636], ["Si", 0.1223, 0.3746, 0.4177], ["Ge", 0.3646, 0.1414, 0.4117], ["Si", 0.1227, 0.8798, 0.4062], ["Ge", 0.379, 0.6236, 0.4145], ["Si", 0.6145, 0.3735, 0.4159], ["Ge", 0.8785, 0.1242, 0.4145], ["Si", 0.6244, 0.8708, 0.4123], ["Ge", 0.8774, 0.6217, 0.411], ["Si", 0.0021, 0.2536, 0.3689], ["Ge", 0.253, 0.0043, 0.3648], ["Si", 0.0001, 0.7487, 0.3652], ["Ge", 0.2438, 0.4983, 0.3689], ["Si", 0.5012, 0.251, 0.3666], ["Ge", 0.7499, 0.9987, 0.3674], ["Si", 0.5013, 0.7486, 0.367], ["Ge", 0.7433, 0.4947, 0.3679], ["Si", 0.1223, 0.125, 0.3197], ["Ge", 0.3778, 0.375, 0.3197], ["Si", 0.1223, 0.625, 0.3197], ["Ge", 0.3778, 0.875, 0.3197], ["Si", 0.6223, 0.125, 0.3197], ["Ge", 0.8778, 0.375, 0.3197], ["Si", 0.6223, 0.625, 0.3197], ["Ge", 0.8778, 0.875, 0.3197], ["Si", 0.0027, 0.0, 0.274], ["Ge", 0.2472, 0.25, 0.274], ["Si", 0.0027, 0.5, 0.274], ["Ge", 0.2472, 0.75, 0.274], ["Si", 0.5027, 0.0, 0.274], ["Ge", 0.7472, 0.25, 0.274], ["Si", 0.5027, 0.5, 0.274], ["Ge", 0.7472, 0.75, 0.274], ["Si", 0.1223, 0.375, 0.2284], ["Ge", 0.3778, 0.125, 0.2284], ["Si", 0.1223, 0.875, 0.2284], ["Ge", 0.3778, 0.625, 0.2284], ["Si", 0.6223, 0.375, 0.2284], ["Ge", 0.8778, 0.125, 0.2284], ["Si", 0.6223, 0.875, 0.2284], ["Ge", 0.8778, 0.625, 0.2284], ["Si", 0.0027, 0.25, 0.1827], ["Ge", 0.2472, 0.0, 0.1827], ["Si", 0.0027, 0.75, 0.1827], ["Ge", 0.2472, 0.5, 0.1827], ["Si", 0.5027, 0.25, 0.1827], ["Ge", 0.7472, 0.0, 0.1827], ["Si", 0.5027, 0.75, 0.1827], ["Ge", 0.7472, 0.5, 0.1827], ["Si", 0.1223, 0.125, 0.137], ["Ge", 0.3778, 0.375, 0.137], ["Si", 0.1223, 0.625, 0.137], ["Ge", 0.3778, 0.875, 0.137], ["Si", 0.6223, 0.125, 0.137], ["Ge", 0.8778, 0.375, 0.137], ["Si", 0.6223, 0.625, 0.137], ["Ge", 0.8778, 0.875, 0.137], ["Si", 0.9979, 0.9995, 0.0866], ["Ge", 0.2428, 0.2487, 0.0903], ["Si", 0.0023, 0.499, 0.0885], ["Ge", 0.2462, 0.7518, 0.0892], ["Si", 0.5039, 0.9994, 0.092], ["Ge", 0.7557, 0.2412, 0.0938], ["Si", 0.5028, 0.5066, 0.0923], ["Ge", 0.7527, 0.7447, 0.0897], ["Si", 0.1164, 0.3669, 0.0413], ["Ge", 0.3747, 0.1195, 0.0467], ["Si", 0.1107, 0.8646, 0.0393], ["Ge", 0.3891, 0.6371, 0.0437], ["Si", 0.6323, 0.3737, 0.0553], ["Ge", 0.8713, 0.1282, 0.0391], ["Si", 0.6247, 0.873, 0.0475], ["Ge", 0.8777, 0.6211, 0.0392], ["Si", 0.9747, 0.2669, 0.9907], ["Ge", 0.2611, 0.9766, 0.9991], ["Si", 0.0234, 0.7126, 0.9898], ["Ge", 0.2605, 0.4973, 0.0063], ["Si", 0.4898, 0.277, 0.0144], ["Ge", 0.7241, 0.001, 0.9946], ["Si", 0.4931, 0.7852, 0.9973], ["Ge", 0.7575, 0.4659, 0.001], ["Sc", 0.6199, 0.322, 0.8506], ["O", 0.4338, 0.5295, 0.6108], ["Sc", 0.7145, 0.4452, 0.7594], ["O", 0.278, 0.0989, 0.8481], ["Sc", 0.4838, 0.9605, 0.6786], ["O", 0.0778, 0.4794, 0.7604], ["O", 0.7731, 0.3615, 0.8164], ["O", 0.2989, 0.8192, 0.604], ["O", 0.3962, 0.3849, 0.003], ["O", 0.3504, 0.3551, 0.6998], ["O", 0.2043, 0.9933, 0.7477], ["Sc", 0.6016, 0.6122, 0.9112], ["O", 0.0486, 0.9331, 0.584], ["Sc", 0.371, 0.4136, 0.5643], ["O", 0.0433, 0.5631, 0.8698], ["O", 0.343, 0.0776, 0.6604], ["O", 0.5119, 0.2659, 0.5576], ["O", 0.2757, 0.5408, 0.8608], ["Zr", 0.0998, 0.5267, 0.6143], ["O", 0.667, 0.4988, 0.9563], ["O", 0.1335, 0.6149, 0.985], ["Zr", 0.6831, 0.2936, 0.5732], ["O", 0.621, 0.8415, 0.7427], ["O", 0.3194, 0.0381, 0.5706], ["Zr", 0.1747, 0.6145, 0.9129], ["O", 0.0069, 0.0935, 0.7884], ["Sc", 0.695, 0.8791, 0.9031], ["O", 0.5174, 0.6841, 0.8574], ["O", 0.3107, 0.4519, 0.7779], ["O", 0.7447, 0.7038, 0.8923], ["O", 0.2895, 0.4994, 0.947], ["O", 0.6197, 0.9343, 0.8473], ["O", 0.2413, 0.7726, 0.908], ["O", 0.873, 0.0682, 0.6892], ["O", 0.0211, 0.1971, 0.9463], ["O", 0.9568, 0.8817, 0.7441], ["O", 0.3731, 0.8287, 0.7033], ["O", 0.4225, 0.6912, 0.7763], ["O", 0.6129, 0.1071, 0.47], ["Sc", 0.3707, 0.686, 0.6404], ["O", 0.1165, 0.4117, 0.6738], ["O", 0.2044, 0.6209, 0.6559], ["O", 0.8293, 0.2692, 0.735], ["O", 0.0144, 0.6829, 0.5805], ["Zr", 0.9702, 0.9171, 0.8117], ["O", 0.4059, 0.5779, 0.6972], ["O", 0.5223, 0.4545, 0.8848], ["O", 0.2521, 0.0289, 0.9434], ["O", 0.6319, 0.0585, 0.7029], ["Zr", 0.5487, 0.6811, 0.7213], ["O", 0.803, 0.2064, 0.6198], ["O", 0.5106, 0.1908, 0.8812], ["O", 0.6212, 0.6086, 0.4738], ["Sc", 0.8087, 0.5747, 0.6635], ["O", 0.5629, 0.7506, 0.9524], ["O", 0.8419, 0.1507, 0.8667], ["O", 0.9748, 0.9183, 0.4917], ["O", 0.1041, 0.6434, 0.4747], ["Sc", 0.4233, 0.3768, 0.9326], ["O", 0.0814, 0.0223, 0.8812], ["O", 0.5905, 0.2793, 0.6383], ["Zr", 0.817, 0.177, 0.8035], ["O", 0.3253, 0.2905, 0.6139], ["Zr", 0.651, 0.8393, 0.6045], ["Sc", 0.9927, 0.3615, 0.7225], ["Sc", 0.4994, 0.4317, 0.662], ["Sc", 0.1474, 0.4629, 0.8236], ["O", 0.9082, 0.7125, 0.6848], ["O", 0.4244, 0.9681, 0.889], ["O", 0.4343, 0.9499, 0.4878], ["Sc", 0.1892, 0.1522, 0.791], ["O", 0.5538, 0.7789, 0.6557], ["O", 0.9332, 0.7282, 0.8078], ["Zr", 0.2823, 0.8281, 0.7615], ["Zr", 0.8411, 0.5816, 0.5586], ["O", 0.119, 0.1098, 0.4734], ["O", 0.822, 0.9459, 0.9521], ["O", 0.1212, 0.218, 0.7281], ["O", 0.0779, 0.9013, 0.6672], ["O", 0.868, 0.5063, 0.7237], ["O", 0.6261, 0.1748, 0.8071], ["O", 0.6373, 0.5469, 0.6821], ["Sc", 0.2019, 0.9735, 0.6224], ["Sc", 0.2311, 0.2392, 0.6669], ["O", 0.7961, 0.9994, 0.7875], ["O", 0.7088, 0.4663, 0.5685], ["Zr", 0.4403, 0.3211, 0.7574], ["Sc", 0.1682, 0.19, 0.8942], ["Sc", 0.5579, 0.797, 0.8098], ["O", 0.5386, 0.8033, 0.5567], ["O", 0.4351, 0.4707, 0.5041], ["Sc", 0.9524, 0.8048, 0.63], ["O", 0.8798, 0.8913, 0.8709], ["O", 0.1681, 0.6858, 0.7437], ["Sc", 0.9135, 0.7021, 0.8747], ["O", 0.382, 0.1678, 0.7788], ["O", 0.1376, 0.2897, 0.8379], ["Zr", 0.38, 0.8831, 0.5462], ["O", 0.3912, 0.8854, 0.9862], ["O", 0.3133, 0.2437, 0.9253], ["O", 0.9962, 0.7273, 0.9374], ["O", 0.5391, 0.4135, 0.8015], ["Sc", 0.0588, 0.8168, 0.535], ["O", 0.1547, 0.8607, 0.8193], ["O", 0.1974, 0.4692, 0.5681], ["O", 0.5972, 0.3313, 0.7209], ["Zr", 0.2435, 0.9251, 0.8741], ["Sc", 0.9245, 0.0494, 0.9095], ["Zr", 0.7142, 0.205, 0.6838], ["O", 0.8738, 0.3677, 0.9784], ["Sc", 0.7703, 0.9398, 0.7293], ["Zr", 0.4418, 0.094, 0.9343], ["O", 0.8016, 0.724, 0.5164], ["Sc", 0.4305, 0.5521, 0.8265], ["O", 0.5512, 0.9981, 0.617], ["O", 0.7624, 0.2478, 0.5161], ["O", 0.4055, 0.9107, 0.804], ["Zr", 0.0516, 0.0316, 0.7139], ["Zr", 0.2325, 0.5212, 0.7169], ["O", 0.5352, 0.2456, 0.9648], ["Sc", 0.4364, 0.1501, 0.6025], ["O", 0.9404, 0.4991, 0.5081], ["O", 0.093, 0.1244, 0.6465], ["O", 0.817, 0.9261, 0.6181], ["O", 0.9166, 0.492, 0.6174], ["Sc", 0.9236, 0.0733, 0.6228], ["O", 0.6063, 0.0147, 0.9533], ["O", 0.2352, 0.8057, 0.5108], ["O", 0.7766, 0.6942, 0.6096], ["Sc", 0.9792, 0.6746, 0.7462], ["O", 0.6506, 0.6129, 0.7694], ["Zr", 0.4822, 0.067, 0.831]]}, "definitions": "The barrier for holes is the channel's valence edge less the insulator's, and that for electrons is the insulator's conduction edge less the channel's. By our own rule, the glass's valence edge passes over one filled level for every 20 anions, which in oxides usually puts it 0.2 to 0.7 eV under the highest, and with nitrogen can put it further. Its conduction edge passes over up to as many empty levels that are spread over fewer than ten atoms.", "run_times": ["r²SCAN and HSE06 on the channel's crystal in our DFT code (8 atoms): 40 s on 16 vCPUs (AMD EPYC).", "melt, quench and vibrations of the glass with PET-MAD, 6 runs (108 atoms): 1,836 to 2,384 s each on 4 vCPUs (AMD EPYC).", "r²SCAN relaxation of the glass in our DFT code, 6 runs (108 atoms): 117 to 609 s each on 16 vCPUs (AMD EPYC, Intel Xeon).", "levels of the glass in our DFT code, once with HSE06 and twice with dielectric-dependent PBE0, 6 runs (108 atoms): 247 to 283 s each on 16 vCPUs (AMD EPYC).", "melt and quench of the insulator on the channel with PET-MAD, 10 runs (220 atoms): 506 to 2,006 s each on 16 vCPUs (AMD EPYC, Intel Xeon).", "r²SCAN relaxation of the stack in our DFT code, 10 runs (220 atoms): 151 to 475 s each on 16 vCPUs (AMD EPYC, Intel Xeon)."]}